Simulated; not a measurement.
{"formula": "Tl3TaS4", "space_group": "I-43m", "property": "barrier to an atom's migration", "of": {"atom": "S", "mechanism": "interstitial", "path": "the easiest"}, "method": {"name": "HSE06 in a supercell, on paths from nudged elastic bands in the learned potential PET-MAD", "program": "The DFT code, with UPET 0.3.1 and ASE 3.30 for the paths", "known_error": "In our tests on 21 barriers of charged defects in insulators, nearly all of them vacancies, HSE06 missed the measured one by 0.16 eV on average and was too low in 17, where r²SCAN missed by 0.13 eV; none of those defects was neutral."}, "notes": ["The barrier is the least energy, above the lowest form of one isolated interstitial, at which the hops that were found join into an endless path. The energy to make the interstitial, its binding to other defects, and zero-point motion are left out.", "The supercell has 64 atoms and repeats every 13.3 Å, with the crystal's lattice held. The supercell is neutral, but its interstitial may pass charge to the crystal's bands, and a real one may be charged. The lattice is r²SCAN+rVV10's, and HSE06's own could give another barrier. Nothing is added to HSE06 for the dispersion forces that the ground state's method has.", "The potential's own figures, the hops' lengths and the size corrections come from structures that the learned potential PET-MAD relaxed and DFT didn't. The potential was trained on r²SCAN.", "Each energy has its own size correction, for the strain between the defect and its periodic copies, which the potential finds in a cell of 256 atoms.", "HSE06 samples the supercell's whole zone with one special k-point.", "The search follows a limited number of forms and hops, and can miss a lower path.", "Fixed settings of the search for hops, unless a run says otherwise: BFGS relaxes the defect's forms to 0.015 eV/Å or for 150 steps, whichever comes first. Each hop is first relaxed halfway along, in up to 5 of the roomiest ways past the atoms in between. Only hops that may bear on a barrier, and a few more, get a band, by one of those ways. Another way gets one only if its middle lies below that band's top, so a lower way can be missed. A band starts with 5 to 9 images between its ends, and has springs of 1 eV/Å² and the improved tangent. FIRE moves it to 0.3 eV/Å or for 25 steps, and then, with its top image climbing and looser limits for the others, to 0.04 eV/Å or for 80 steps. A band that passes a resting place is split there. A top image that hasn't settled is then moved on its own, by BFGS. A hop is given up if its ends relax to other places, if over 0.12 eV/Å is left on its top image, or if an atom jumps over 2.2 Å between images. In a larger cell BFGS relaxes each form and saddle to 0.01 eV/Å or for 110 steps, with a saddle kept from moving along its unstable mode, or along its band if none is found. It counts as lost there if its fastest atom's distance to one of its 4 nearest neighbours changes by over 0.3 Å. Any band still running 120 minutes into the search is stopped, and so is any relaxation at 180 minutes.", "Fixed settings of the denser bands in PET-MAD: up to 12 hops that still have no saddle, and may decide the easiest path or the barrier that was asked for, get such bands from two starts, and keep the lower. Those have 7 to 35 images between their ends, whatever number the run has set, and springs of 5 eV/Å². FIRE moves them whole for up to 250 steps, and only then do their top images climb, by BFGS. They are given up 220 minutes into the search, and in this potential the search's other two limits on time are 180 minutes longer than usual.", "Fixed settings of DFT's correction of a hop: it takes up to 10 quasi-Newton steps, which start from the potential's force constants and move no atom over 0.2 Å. They end once the next is predicted to change the energy by under 0.02 eV, or 0.06 after the last that is allowed, and that change is added. A saddle whose first forces reach 0.15 eV/Å (rms) is also tested by a step off it, if any step is left. HSE06 takes its own such steps after the semilocal functional's, from that one's geometry and force constants wherever it has settled the cell.", "The values leave out spin–orbit coupling.", "The remaining notes are on the crystal's structure and ground state.", "The gap in r²SCAN+rVV10 is typically 20 to 30% too narrow, by our tests.", "With spin–orbit coupling a gap in r²SCAN+rVV10 is usually too narrow, so it needn't be nearer the real one than the gap without."], "caution": "Some of these results are doubtful; see the notes after them.", "structure": {"cell": {"a": 7.652}, "sites": [["Tl", "6b", 0, 0.5, 0.5], ["Ta", "2a", 0, 0, 0], ["S", "8c", 0.1718, 0.1718, 0.1718]], "relaxed_in": "r²SCAN+rVV10", "starting_structure": "a measured one from the Crystallography Open Database"}, "values": {"barrier_eV": 0.5, "path_crosses_the_crystal": "in all three directions", "hops_calculated_in_DFT": [{"between": "two like interstitial sites", "length_Å": 2.77, "direction": "along ⟨110⟩", "saddle_above_the_lowest_form_eV": 0.5}, {"between": "two like interstitial sites", "atoms_move_by_Å": [2.74, 1.47], "saddle_above_the_lowest_form_eV": 0.5}, {"between": "two like interstitial sites", "atoms_move_by_Å": [2.74, 1.47], "saddle_above_the_lowest_form_eV": 0.51}], "neighbours_of_the_moving_atom": {"at_the_limiting_saddle": "3 Tl at 2.96 to 3.06 Å and 1 S at 2.04 Å", "nearest_other_atom_there": "S at 3.27 Å", "nearest_Tl_there_had_they_not_moved": "2.38 to 3.09 Å"}, "size_correction_in_the_barrier_eV": -0.06, "by_the_learned_potential_alone": {"barrier_eV": 0.56, "energies_along_the_limiting_hop_without_size_correction_eV": [0.0, 0.06, 0.62, 0.13, 0.0, 0.05, 0.16, 0.04, 0.02], "limiting_hop_bows_by_Å": 1.1}}, "ground_state": {"method": "r²SCAN+rVV10", "program": "dft", "energy_above_hull_meV_per_atom": 0, "magnetic_order": "none"}, "notes_on_the_results": {"notes": ["As the potential relaxes it, without DFT, the interstitial is at (0.01, 0.24, 0.24), with 1 Ta at 2.53 Å, 3 Tl at 3.01 to 3.06 Å, 1 S at 2.10 Å and 1 more S at 2.94 Å.", "In the potential, and before any correction for the cell's size, the limiting hop has a resting place on the way, 0.62 eV below the saddle.", "For comparison, r²SCAN+rVV10 by the DFT code puts the limiting saddle 0.47 eV above the same form of the interstitial, with the same correction for the cell's size, where HSE06 has 0.50. r²SCAN+rVV10's forces were already small for the interstitial, which it left as the potential had relaxed it.", "The interstitial and the saddle were both started with a spin, and ended with none.", "On the interstitial as the potential had relaxed it, HSE06 found forces of 0.13 eV/Å (rms), and took 1 step, which moved atoms by up to 0.05 Å. On the saddle as r²SCAN+rVV10 had relaxed it, HSE06 found forces of 0.13 eV/Å (rms), and took 1 step, which moved atoms by up to 0.05 Å.", "Of 9 candidate hops, the potential has a finished band for 5. The search dropped 2 of the 9 beforehand, for lying over about 5 eV halfway or for sliding to another resting place. With no correction for the cell's size, it has the limiting hop's top at 0.62 eV. The lowest hops that this calculation left to the potential are one in which 2 atoms move together, by 3.51 and 1.47 Å, with its top at 0.75 eV; one of 2.73 Å along ⟨110⟩, at 0.79 eV. Those with no finished band include one in which 2 atoms move, by 1.47 and 1.47 Å, whose roughly relaxed middle lies at 0.19 eV.", "For such a defect a potential can be much farther from DFT than for a simple ion in a salt. To the potential this lattice is squeezed, with a mean pressure of 0.9 GPa, which can shift its own values.", "In the supercell the potential has 0.62 eV for the saddle that limits its own easiest path, and on the same structures, with no atom moved, a second potential, PET-OMat, has 0.45 eV."]}, "run_times": {"this_property": ["HSE06 single point, 9 runs: from 9 s (8 atoms, 3×3×3 k-mesh) to 2.5 min (65 atoms, 1 k-point, spin-polarised) on 16 vCPUs (AMD EPYC), summing to 17 min.", "The learned potential PET-MAD, relaxations and nudged elastic bands for an interstitial's hops, then single points of the smaller cell in PET-OMat (65 atoms, at least 5 paths, minima and saddles relaxed again with 257 atoms): 20 min on 16 vCPUs (AMD EPYC).", "The learned potential PET-MAD, finite-difference Hessian to precondition DFT's steps, 4 runs (65 atoms): 49 to 62 s each on 4 vCPUs (AMD EPYC), summing to 3.6 min.", "r²SCAN+rVV10 single point, 7 runs (65 atoms, 1 k-point, spin-polarised): 19 to 24 s each on 16 vCPUs (AMD EPYC), summing to 2.4 min.", "Together these used 11 vCPU-hours."]}}